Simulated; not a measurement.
{"formula": "TlMnIn2O6", "space_group": "P1", "property": "band gap", "method": {"name": "HSE06, without phonons or spin–orbit coupling, but for the values that name the coupling", "program": "dft", "known_error": "In our tests on 44 magnetic insulators of 3d metals, HSE06 missed the measured gap, mostly an edge of absorption, by 0.7 eV on average, and was usually too wide."}, "notes": ["Whether the gap is direct is judged in the zone of the magnetic cell, which is twice as large as the crystal's primitive cell and folds its bands.", "HSE06 can hold up moments and open a false gap in a compound that is really a metal, as many with one d electron or a mixed valence are.", "That is with the moments along c, and is only an estimate, since a magnet's band edges may be other states in the two methods.", "The remaining notes are on the crystal's structure and ground state.", "r²SCAN+U can choose the wrong magnetic order, or give one to a crystal that really has none."], "values": {"band_gap_eV": 1.58, "gap_type": "direct", "least_direct_gap_eV": 1.58, "band_gap_with_spin_orbit_eV": 1.59, "sizes_of_the_largest_moments_within_atomic_spheres_μB": {"Mn": 3.37}}, "structure": {"cell": {"a": 5.431, "b": 5.438, "c": 5.714, "alpha": 61.94, "beta": 63.63, "gamma": 61.63}, "sites": [["Tl", "1a", 0, 0, 0], ["Mn", "1a", 0.4813, 0.481, 0.5485], ["In", "1a", 0.2786, 0.2683, 0.1794], ["In", "1a", 0.7839, 0.7836, 0.6481], ["O", "1a", 0.0778, 0.6625, 0.8617], ["O", "1a", 0.2121, 0.5647, 0.3632], ["O", "1a", 0.4069, 0.1079, 0.8185], ["O", "1a", 0.5665, 0.8497, 0.3615], ["O", "1a", 0.6592, 0.4031, 0.827], ["O", "1a", 0.8831, 0.1789, 0.3385]], "relaxed_in": "r²SCAN+U (U = 1.7 eV on Mn)", "starting_structure": "a calculated one from the Alexandria database"}, "ground_state": {"method": "r²SCAN+U", "program": "dft", "energy_above_hull_meV_per_atom": 69, "band_gap_eV": 0.56, "band_gap_with_spin_orbit_eV": 0.57, "magnetic_order": "antiferromagnetic"}, "notes_on_the_results": {"notes": ["The gap with spin–orbit coupling is HSE06's, plus the 0.01 eV that the coupling adds to the gap in r²SCAN+U on this structure.", "The coupling changes the ground state's gap by at most a third, and on average narrows its direct gaps by under a third of the least one, so the bands are taken not to be inverted by it."]}, "run_times": {"this_property": ["HSE06 single point (20 atoms, 32 k-points, spin-polarised): 56 s on 16 vCPUs (Intel Xeon)."]}}